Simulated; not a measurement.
{"formula": "BaCu2F8", "space_group": "P-1", "property": "relaxed structure and formation energy", "method": {"name": "r²SCAN", "program": "dft", "known_error": "On oxides and halides in our tests, it missed measured formation enthalpies by 0.07 eV per atom and volumes by 1% on average. Its competing phases and elements may have used any of our builds. Put on one zero, their energies agreed within 0.13 meV per atom in nine of ten, but about one magnetic run in fifty ended in another state."}, "notes": ["DFT took every step of the relaxation. No distortion of lower symmetry was looked for, except any that an order of spins or orbitals brings, so the crystal may be unstable against one.", "The hull is built from a list of measured and predicted phases of these elements, in the same method. Most of those were relaxed by a learned potential and then loosely by DFT, which in a few left the potential's cell as it was.", "In our tests the cohesive energies of 22 transition metals missed by 0.4 eV per atom on average, and a compound carries its elements' errors in proportion.", "A label such as F1 counts that element's sites, in the structure's order.", "The formation energy is relative to bcc Ba, fcc Cu and F₂ molecules.", "r²SCAN can choose the wrong magnetic order, or give one to a crystal that really has none."], "caution": "Some of these results are doubtful; see the notes after them.", "values": {"formation_energy_eV_per_atom": -2.335, "energy_above_hull_meV_per_atom": 59, "cohesive_energy_eV_per_atom": 3.87, "band_gap_eV": 0.98, "gap_is_direct": false, "least_direct_gap_eV": 1.05, "density_g_per_cm3": 4.49, "volume_Å3_per_atom": 13.99, "magnetic_order": "ferromagnetic", "kind_of_order_is_decided_in_this_method": false, "net_moment_μB_per_formula_unit": 4.0, "dimensions_of_bonding": 3, "is_polar": false, "nearest_neighbours_Å": {"Cu–F": 1.83, "Ba–F": 2.63}, "neighbours": {"Ba": "10 F at 2.63 to 3.03 Å", "Cu": "6 F at 1.83 to 1.93 Å [CuF₆ octahedron, angles 81 to 102°]", "F1": "1 Cu at 1.86 Å and 2 Ba at 2.66 and 2.84 Å", "F2": "1 Cu at 1.83 Å and 1 Ba at 2.63 Å", "F3": "2 Cu at 1.93 Å (99° apart) and 1 Ba at 3.03 Å", "F4": "2 Cu at 1.92 and 1.93 Å (99° apart) and 1 Ba at 2.95 Å"}, "shortest_distances_of_other_pairs_Å": {"Cu–Cu": 2.93, "Ba–Cu": 3.62}, "lowest_mixture_of_other_formulas": [{"formula": "Ba3Cu2F12", "space_group": "Pnnm", "share_of_atoms": 0.515, "formation_energy_eV_per_atom": -3.083, "structure_is_by_analogy": true}, {"formula": "CuF3", "space_group": "R-3c", "share_of_atoms": 0.485, "formation_energy_eV_per_atom": -1.662, "structure_is_from": "our own calculations"}], "energy_above_that_mixture_meV_per_atom": 59}, "structure": {"cell": {"a": 4.654, "b": 6.188, "c": 5.861, "alpha": 75.57, "beta": 70.88, "gamma": 89.7}, "sites": [["Ba", "1a", 0, 0, 0], ["Cu", "2i", 0.4943, 0.492, 0.2539], ["F", "2i", 0.3964, 0.7887, 0.1985], ["F", "2i", 0.3857, 0.7926, 0.7049], ["F", "2i", 0.2279, 0.4198, 0.0862], ["F", "2i", 0.2287, 0.4171, 0.5974]], "relaxed_in": "r²SCAN", "before_relaxation": {"source": "a calculated one from the Alexandria database", "space_group": "P-1", "cell": {"a": 5.615, "b": 5.698, "c": 6.064, "alpha": 74.02, "beta": 73.74, "gamma": 88.19}, "sites": [["Ba", "1a", 0, 0, 0], ["Cu", "2i", 0.4867, 0.4865, 0.2577], ["F", "2i", 0.2614, 0.7296, 0.2541], ["F", "2i", 0.286, 0.7544, 0.7378], ["F", "2i", 0.3207, 0.336, 0.0745], ["F", "2i", 0.3215, 0.3364, 0.6023]]}}, "notes_on_the_results": {"notes": ["Another state ties with parallel spins, which are shown by convention.", "The crystal's relaxation moved far from the starting structure.", "Through its 10 F, Ba shares faces with 2 Cu, edges with 2 Ba, and corners with 8 Cu. Through its 6 F, Cu shares a face with 1 Ba, edges with 2 Cu, and corners with 4 Ba.", "Started from a learned potential's guess instead, DFT relaxes the crystal into another form, which isn't clearly lower.", "Another structure of this formula, one built by analogy with a form of BaAu₂F₈, in space group I-4, lies 4 meV per atom above the crystal, which counts as a tie, and its volume is about 3% larger.", "The magnetic order is undecided, since the lowest states are too close to rank with confidence.", "The gap depends on the order: in r²SCAN and on the same k-points, another state, with opposed spins and no net moment, has a gap that is 0.05 eV wider.", "The band gap is indirect, from the zone-boundary point k = (0, 0.5, 0) to a point near k = (0.32, −0.28, 0.3). Both edges of the gap belong to the minority spin. The least direct gap within one spin lies at a point near k = (0.23, −0.48, 0.11). Here k is in the reciprocal axes of the conventional cell.", "Without a U, the gap in r²SCAN of a compound with moments on an open d shell can be several times too narrow."]}, "run_times": {"relaxation_and_ground_state": ["The learned potential PET-MAD, first guess at the structure, which DFT may not use (11 atoms): 16 s on 4 vCPUs (Intel Xeon).", "r²SCAN single point, 5 runs (11 atoms): from 7 s (48 k-points, spin-polarised) to 22 s (80 k-points, spin-polarised, light settings) on 4 vCPUs, summing to 59 s.", "r²SCAN single point, 30 runs: from 5 s (11 atoms, 96 k-points, spin-polarised, light settings) to 37 s (22 atoms, 144 k-points, spin-polarised) on 16 vCPUs, summing to 6.1 min.", "r²SCAN relaxation, 4 runs (11 atoms): from 6 s (64 k-points, 5 steps) to 23 s (128 k-points, spin-polarised, 3 steps) on 16 vCPUs (Intel Xeon), summing to 57 s.", "r²SCAN single point with band energies, 2 runs (11 atoms, 288 k-points, spin-polarised): 20 s (bands at 428 k-points) and 34 s (bands at 61 k-points) on 16 vCPUs.", "Together these used 2.2 vCPU-hours."]}}